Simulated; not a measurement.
{"formula": "InSn2Br5", "space_group": "I4/mcm", "property": "vacancy", "of": {"defect": "In vacancy", "charge": 0}, "method": {"name": "r²SCAN+rVV10 supercell, relaxed in a fixed cell", "program": "dft", "known_error": "In 25 pure metals the vacancy's energy was 0.3 eV from the measured one on average and up to 1.1 eV off, and five vacancies other than O's in compounds with a gap were 0.2 to 1.1 eV too low; no alloy or metallic compound was checked, and of magnetic compounds only two oxides, whose O vacancies were 0.3 and 0.9 eV too high."}, "notes": ["It is in a supercell of 64 atoms that repeats every 11.7 Å.", "In the compound the chemical potential of In is at most its element's, and wherever it is lower, the vacancy costs less by as much.", "Only the neutral defect was calculated, though in a crystal with a gap a charged one may cost less.", "The values leave out spin–orbit coupling.", "The remaining notes are on the crystal's structure and ground state.", "The gap of a halide in r²SCAN+rVV10 is typically 25 to 35% too narrow, by our tests."], "caution": "Some of these results are doubtful; see the notes after them.", "structure": {"cell": {"a": 8.277, "c": 14.22}, "sites": [["In", "4a", 0, 0, 0.25], ["Sn", "8h", 0.1742, 0.6742, 0], ["Br", "4c", 0, 0, 0], ["Br", "16l", 0.1605, 0.6605, 0.3602]], "relaxed_in": "r²SCAN+rVV10", "starting_structure": "a calculated one from the Materials Project"}, "values": {"formation_energy_with_its_atom_put_in_its_element_eV": 1.94, "the_same_with_no_atom_moved_eV": 2.07, "element_as": "fcc In (space group Fm-3m)", "change_of_net_moment_muB": null}, "ground_state": {"method": "r²SCAN+rVV10", "program": "dft", "energy_above_hull_meV_per_atom": 0, "magnetic_order": "none"}, "notes_on_the_results": {"notes": ["Relaxing moves the nearest atoms: 10 Br by between 0.18 Å inwards and 0.11 Å outwards.", "It has no moment in this cell, where both spins share an odd number of electrons equally, though a lone vacancy would have at least one unpaired. The crystal's gap in r²SCAN+rVV10 is 2.35 eV, and the vacancy leaves 1.0 holes in the valence band or near it.", "Many real oxides, nitrides and halides trap a hole on one or two anions beside a cation's vacancy, and a functional without exact exchange tends to spread it. So such a vacancy's empty levels may lie much deeper in the gap, and nothing here shows that it is a shallow acceptor.", "A learned potential (PET-OMat) gave DFT its first guess, and found no other low minimum by pushing the atoms around this vacancy."]}, "run_times": {"this_property": ["The learned potential PET-OMat, relaxations of a supercell with a vacancy (63 atoms, 1 defect position): 37 s on 16 vCPUs (AMD EPYC).", "r²SCAN+rVV10 relaxation in a fixed cell, 2 runs (4 k-points): 19 s (64 atoms, 5 steps) and 32 s (63 atoms, 6 steps) on 16 vCPUs (AMD EPYC).", "r²SCAN+rVV10 single point, 4 runs (63 atoms): from 12 s (4 k-points) to 29 s (4 k-points, spin-polarised) on 16 vCPUs (AMD EPYC), summing to 88 s.", "r²SCAN+rVV10 single point (16 atoms, 32 k-points): 10 s on 4 vCPUs (AMD EPYC).", "Together these used 48 vCPU-minutes.", "Its runs, timed or not, include those on the perfect crystal, but not any shared ones behind its element's energy."]}}